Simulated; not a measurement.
{"formula": "Rb3AgCd2F9", "space_group": "P-3m1", "property": "magnetocrystalline anisotropy and orbital moments", "method": {"name": "r²SCAN with spin–orbit coupling, by second variation with a local stand-in for r²SCAN's exchange–correlation kernel in the spins' response", "program": "dft", "known_error": "On 20 ferromagnetic metals in our tests, given their measured structures and orders, it had the measured easy direction for 15 and the anisotropy constant within a factor of two for 10, but another order can reverse its sign."}, "notes": ["These values belong to the calculated collinear order, which may well not be the real one, and another order would have others.", "The finest k-mesh has 1,152 points, with 144 empty bands and a smearing of 0.1 eV.", "An element's sites are numbered as they come in the structure.", "The remaining notes are on the crystal's structure and ground state.", "Without a U, r²SCAN can turn an insulating oxide or halide with moments into a metal.", "r²SCAN can give a metal moments that are too large, or that the real one lacks, and can choose the wrong order."], "caution": "The crystal's structure or ground state is in some doubt; see the notes after the results.", "structure": {"cell": {"a": 6.222, "c": 7.631}, "sites": [["Rb", "1a", 0, 0, 0], ["Rb", "2d", "1/3", "2/3", 0.3388], ["Ag", "1b", 0, 0, 0.5], ["Cd", "2d", "1/3", "2/3", 0.8337], ["F", "3e", 0.5, 0, 0], ["F", "6i", 0.1676, 0.8324, 0.6663]], "relaxed_in": "r²SCAN", "starting_structure": "a calculated one from the Alexandria database"}, "values": {"anisotropy_constant_MJ_per_m3": null}, "ground_state": {"method": "r²SCAN", "program": "dft", "energy_above_hull_meV_per_atom": 27, "magnetic_order": "ferromagnetic", "kind_of_order_is_decided_in_this_method": false}, "notes_on_the_results": {"notes": ["None of the figures below is given as a value, since it is an oxide or a halide that comes out as a metal, which is often false and then spoils the anisotropy.", "Spin–orbit coupling is added to the collinear state by second variation. In r²SCAN the spin moments within atomic spheres are Ag 0.54, F2 0.07 μB.", "The easy axis comes out as c. Spins at right angles to it, along a, cost 0.0010 meV per magnetic atom more, so K = 0.0006 MJ/m³, to within about 0.0010 from the k-points and their smearing.", "Orbital moments within atomic spheres, in second variation, with the spins along c and then along a, and positive where parallel to the atom's spin: Ag 0.111 and 0.111; Cd 0.002 and 0.002; F2 −0.002 and −0.002 μB.", "The remaining notes are on the crystal's structure and ground state.", "The magnetic order is undecided, since the lowest states are too close to rank with confidence.", "The Ag ions lie on a symmetry axis and, by a rough count from the net moment, may have their d level partly filled. Uniform strains that split it led to no clearly lower state, but no run started from a Jahn–Teller distortion that alternates from ion to ion. So r²SCAN could have missed a gap that needs such a distortion, or an order of the orbitals or charges.", "The ground state's Fermi level lies about 0.2 eV below a gap of about 2.8 eV, with 1 hole between them for every 15 atoms."]}, "run_times": {"this_property": ["r²SCAN single point with force-theorem magnetic anisotropy, 2 runs (15 atoms, 144 k-points, spin-polarised): 25 s and 1.7 min (1,152-point k-mesh for the non-self-consistent bands) on 16 vCPUs.", "pymatgen, Ewald sums of magnetic dipoles: 1 s on 4 vCPUs (AMD EPYC).", "Together these used 34 vCPU-minutes."]}}